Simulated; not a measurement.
{"formula": "Lu2Mo2C3", "space_group": "C2/m", "property": "electric field gradients and quadrupole couplings", "method": {"name": "r²SCAN", "program": "dft", "known_error": "In our tests on 74 crystals, 83 quadrupole couplings of various elements lay typically 10% from the measured ones, and within 25% four times in five, though small ones can be far off."}, "notes": ["The gradients are for atoms at rest. Vzz is the tensor's principal value of largest size. A coupling is the size of eQVzz/h, for the isotope's tabulated quadrupole moment Q (Stone, IAEA, INDC(NDS)-0833, 2021). A site's number counts its element's sites in the structure's order.", "Spin–orbit coupling is left out, which can move the gradients at and beside Lu. In our tests it moved some heavy elements' by next to nothing, and Bi's in Bi₂Se₃ by over half."], "caution": "Some of these results are doubtful; see the notes after them.", "values": {"sites": {"Lu": {"Vzz_1e21_V_per_m2": -15.3, "asymmetry": 0.35, "Vzz_axis": "towards a neighbouring C", "isotope": "175Lu", "quadrupole_coupling_size_MHz": 1295, "highest_NQR_line_MHz": 274}, "Mo": {"Vzz_1e21_V_per_m2": -10.2, "asymmetry": 0.22, "isotope": "95Mo", "quadrupole_coupling_size_MHz": 5.42, "highest_NQR_line_MHz": 1.61}, "C1": {"Vzz_1e21_V_per_m2": -2.21, "asymmetry": 0.39}, "C2": {"Vzz_1e21_V_per_m2": 1.16, "asymmetry": 0.06}}}, "structure": {"cell": {"a": 11.206, "b": 3.328, "c": 5.576, "beta": 109.27}, "sites": [["Lu", "4i", 0.3841, 0, 0.6822], ["Mo", "4i", 0.1476, 0, 0.8667], ["C", "2a", 0, 0, 0], ["C", "4i", 0.2697, 0, 0.2476]], "relaxed_in": "r²SCAN", "starting_structure": "a calculated one from the Materials Project"}, "ground_state": {"method": "r²SCAN", "program": "dft", "energy_above_hull_meV_per_atom": 44, "magnetic_order": "none"}, "notes_on_the_results": {"notes": ["At Mo, C1 and C2, a coarser mesh of k-points may change the gradient by up to a quarter, or by 0.04 × 10²¹ V/m² where it is small.", "The remaining notes are on the crystal's structure and ground state.", "The crystal lies 44 meV per atom above another structure of this formula, one built by analogy with a form of Tb₂Mo₂C₃, in space group C2/m too but with its atoms arranged differently."]}, "run_times": {"this_property": ["r²SCAN single point with electric field gradients, 2 runs (7 atoms): 16 s (2,000 k-points) and 32 s (4,500 k-points) on 16 vCPUs (AMD EPYC)."]}}